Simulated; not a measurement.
{"series": "Core levels after a step on several surfaces: MeSO₃H replaces a surface OH with O₃SMe, releasing H₂O", "what_changes": "the surface", "about": "These values are gathered from the members' own records, and the series may have further members that aren't given here. A pair of members is compared in the methods that have both. The methods disagree on it if two put it in opposite orders, each by more than any stated margin, and it's otherwise too close to tell if one is within that margin. Signs are counted likewise. A percentage is null where the mean size is within the margin. Agreement between methods doesn't show that they're right.", "quantities": [{"quantity": "O 1s binding energy from the clean face's vacuum level, in eV", "methods_and_checks": ["Plane-wave PAW DFT in VASP 6.6.1, as the difference of total energies with and without a core hole, corrected on a surface for the hole's periodic images. Each functional takes the same structure, which r²SCAN+rVV10 in our DFT code relaxed, mostly from a learned potential's proposal. Each element's binding energies are tied to one measured line, so the functionals' agreement on their size shows little, and it's their changes between members that test them. The runs have a frozen core, and on our test molecules r²SCAN's 2p shifts of Al, Si, P and S were on average 6 to 7% larger than all-electron PySCF's, by up to 0.6 eV, and some metals' were off by as large a share or more. A small shift whose initial- and final-state parts nearly cancel can be off by a larger one. A member with unlike atoms of an element gives the sort that its note names. Unless the quantity names an element, that atom can be of another element from one member to the next, as the one that binds comes first. Outside metals each face has its own zero, its vacuum level, so a change of binding energy between faces includes that of their potentials, and spectra wouldn't show it as it stands. Members can differ in their site and coverage, and their own records have the known errors."], "members": [{"member": "amorphous SiO₂ with 4.1 OH per nm²", "note": "1s of O in CH3O3S, bonded to S, and to Si of the surface; its sort is unchecked against measurements", "r²SCAN": 539.45, "HSE06": 539.47, "PBEsol": 539.37}, {"member": "hydroxylated MgO(111), with 13.1 bridging OH per nm²", "note": "1s of O in CH3O3S, bonded to S, and to 3 Mg of the surface; its sort is unchecked against measurements", "r²SCAN": 535.51, "HSE06": 535.42, "PBEsol": 535.49}, {"member": "hydroxylated anatase TiO₂(001), with 4.7 terminal OH per nm²", "note": "1s of O in CH3O3S, bonded to S, and to Ti of the surface; its sort is unchecked against measurements", "r²SCAN": 537.84, "HSE06": 537.92, "PBEsol": 537.78}, {"member": "hydroxylated bixbyite In₂O₃(111), with 3.4 bridging OH per nm²", "note": "1s of O in CH3O3S, bonded to S, and to In of the surface; its sort is unchecked against measurements", "r²SCAN": 536.85, "HSE06": 536.85, "PBEsol": 536.82}, {"member": "hydroxylated bixbyite Y₂O₃(111), with 3.1 bridging OH per nm²", "note": "1s of O in CH3O3S, bonded to S, and to Y of the surface; its sort is unchecked against measurements", "r²SCAN": 536.76, "HSE06": 536.75, "PBEsol": 536.76}, {"member": "hydroxylated hexagonal La₂O₃(0001), with 10.0 OH per nm²", "note": "1s of O in CH3O3S, bonded to S, and to 2 La of the surface; its own record has a doubt; its sort is unchecked against measurements. Its energy was slow to settle, as La₂O₃'s is without a hole too.", "r²SCAN": 536.13, "HSE06": 536.13, "PBEsol": 536.12}, {"member": "hydroxylated monoclinic HfO₂(-111), with 2.3 terminal OH and 2.3 bridging OH per nm²", "note": "1s of O in CH3O3S, bonded to S, and to Hf of the surface; its sort is unchecked against measurements", "r²SCAN": 537.47, "HSE06": 537.47, "PBEsol": 537.46}, {"member": "hydroxylated monoclinic ZrO₂(-111), with 4.5 bridging OH per nm²", "note": "1s of O in CH3O3S, bonded to S, and to Zr of the surface; its sort is unchecked against measurements", "r²SCAN": 537.13, "HSE06": 537.13, "PBEsol": 537.14}, {"member": "hydroxylated rutile SnO₂(110), with 4.7 terminal OH and 4.7 bridging OH per nm²", "note": "1s of O in CH3O3S, bonded to S, and to Sn of the surface; its sort is unchecked against measurements", "r²SCAN": 537.38, "HSE06": 537.39, "PBEsol": 537.26}, {"member": "hydroxylated wurtzite ZnO(0001), with 5.6 bridging OH per nm²", "note": "1s of O in CH3O3S, bonded to S, and to Zn of the surface; its own record has a doubt; its sort is unchecked against measurements", "r²SCAN": 536.14, "HSE06": 536.13, "PBEsol": 536.15}, {"member": "hydroxylated α-Al₂O₃(0001), with 15.3 bridging OH per nm²", "note": "1s of O in CH3O3S, bonded to S, and to Al of the surface; its sort is unchecked against measurements", "r²SCAN": 536.56, "HSE06": 536.5, "PBEsol": 536.57}, {"member": "hydroxylated β-Ga₂O₃(010), with 5.8 terminal OH and 5.8 bridging OH per nm²", "note": "1s of O in CH3O3S, bonded to S, and to Ga of the surface; its sort is unchecked against measurements", "r²SCAN": 537.33, "HSE06": 537.34, "PBEsol": 537.27}, {"member": "α-cristobalite SiO₂(101) with 4.9 single silanols per nm²", "note": "1s of O in CH3O3S, bonded to S, and to Si of the surface; its sort is unchecked against measurements", "r²SCAN": 539.29, "HSE06": 539.3, "PBEsol": 539.24}], "agreement": {"margin": 0.1, "all methods": {"on_each_member's_sign": {"agree": 13, "disagree": 0}, "on_each_pair's_order": {"agree": 74, "disagree": 0, "too_close_to_tell": 4}}, "HSE06 against r²SCAN": {"on_each_member's_sign": {"agree": 13, "disagree": 0}, "on_each_pair's_order": {"agree": 74, "disagree": 0, "too_close_to_tell": 4}, "mean_difference": -0.00308, "mean_absolute_difference_as_percent_of_the_mean_size": 0.0, "mean_absolute_difference_in_changes_between_members_as_percent_of_their_mean_size": 3.1}, "PBEsol against r²SCAN": {"on_each_member's_sign": {"agree": 13, "disagree": 0}, "on_each_pair's_order": {"agree": 74, "disagree": 0, "too_close_to_tell": 4}, "mean_difference": -0.0315, "mean_absolute_difference_as_percent_of_the_mean_size": 0.0, "mean_absolute_difference_in_changes_between_members_as_percent_of_their_mean_size": 3.5}}}, {"quantity": "S 2p3/2 binding energy from the clean face's vacuum level, in eV", "methods_and_checks": ["Plane-wave PAW DFT in VASP 6.6.1, as the difference of total energies with and without a core hole, corrected on a surface for the hole's periodic images. Each functional takes the same structure, which r²SCAN+rVV10 in our DFT code relaxed, mostly from a learned potential's proposal. Each element's binding energies are tied to one measured line, so the functionals' agreement on their size shows little, and it's their changes between members that test them. The runs have a frozen core, and on our test molecules r²SCAN's 2p shifts of Al, Si, P and S were on average 6 to 7% larger than all-electron PySCF's, by up to 0.6 eV, and some metals' were off by as large a share or more. A small shift whose initial- and final-state parts nearly cancel can be off by a larger one. A member with unlike atoms of an element gives the sort that its note names. Unless the quantity names an element, that atom can be of another element from one member to the next, as the one that binds comes first. Outside metals each face has its own zero, its vacuum level, so a change of binding energy between faces includes that of their potentials, and spectra wouldn't show it as it stands. Members can differ in their site and coverage, and their own records have the known errors."], "members": [{"member": "amorphous SiO₂ with 4.1 OH per nm²", "note": "2p3/2 of S in CH3O3S, bonded to 3 O and C; its sort is unchecked against measurements", "r²SCAN": 174.92, "HSE06": 175.13, "PBEsol": 174.51}, {"member": "hydroxylated MgO(111), with 13.1 bridging OH per nm²", "note": "2p3/2 of S in CH3O3S, bonded to 3 O and C; its sort is unchecked against measurements", "r²SCAN": 171.69, "HSE06": 171.84, "PBEsol": 171.34}, {"member": "hydroxylated anatase TiO₂(001), with 4.7 terminal OH per nm²", "note": "2p3/2 of S in CH3O3S, bonded to 3 O and C; its sort is unchecked against measurements", "r²SCAN": 174.11, "HSE06": 174.38, "PBEsol": 173.68}, {"member": "hydroxylated bixbyite In₂O₃(111), with 3.4 bridging OH per nm²", "note": "2p3/2 of S in CH3O3S, bonded to 3 O and C; its sort is unchecked against measurements", "r²SCAN": 173.3, "HSE06": 173.5, "PBEsol": 172.89}, {"member": "hydroxylated bixbyite Y₂O₃(111), with 3.1 bridging OH per nm²", "note": "2p3/2 of S in CH3O3S, bonded to 3 O and C; its sort is unchecked against measurements", "r²SCAN": 173.21, "HSE06": 173.41, "PBEsol": 172.83}, {"member": "hydroxylated hexagonal La₂O₃(0001), with 10.0 OH per nm²", "note": "2p3/2 of S in CH3O3S, bonded to 3 O and C; its own record has a doubt; its sort is unchecked against measurements. Its energy was slow to settle, as La₂O₃'s is without a hole too.", "r²SCAN": 172.56, "HSE06": 172.77, "PBEsol": 172.18}, {"member": "hydroxylated monoclinic HfO₂(-111), with 2.3 terminal OH and 2.3 bridging OH per nm²", "note": "2p3/2 of S in CH3O3S, bonded to 3 O and C; its sort is unchecked against measurements", "r²SCAN": 173.87, "HSE06": 174.07, "PBEsol": 173.48}, {"member": "hydroxylated monoclinic ZrO₂(-111), with 4.5 bridging OH per nm²", "note": "2p3/2 of S in CH3O3S, bonded to 3 O and C; its sort is unchecked against measurements", "r²SCAN": 173.57, "HSE06": 173.78, "PBEsol": 173.2}, {"member": "hydroxylated rutile SnO₂(110), with 4.7 terminal OH and 4.7 bridging OH per nm²", "note": "2p3/2 of S in CH3O3S, bonded to 3 O and C; its sort is unchecked against measurements", "r²SCAN": 173.55, "HSE06": 173.77, "PBEsol": 173.1}, {"member": "hydroxylated wurtzite ZnO(0001), with 5.6 bridging OH per nm²", "note": "2p3/2 of S in CH3O3S, bonded to 3 O and C; its own record has a doubt; its sort is unchecked against measurements", "r²SCAN": 172.52, "HSE06": 172.73, "PBEsol": 172.14}, {"member": "hydroxylated α-Al₂O₃(0001), with 15.3 bridging OH per nm²", "note": "2p3/2 of S in CH3O3S, bonded to 3 O and C; its sort is unchecked against measurements", "r²SCAN": 172.75, "HSE06": 172.91, "PBEsol": 172.41}, {"member": "hydroxylated β-Ga₂O₃(010), with 5.8 terminal OH and 5.8 bridging OH per nm²", "note": "2p3/2 of S in CH3O3S, bonded to 3 O and C; its sort is unchecked against measurements", "r²SCAN": 173.44, "HSE06": 173.67, "PBEsol": 173.04}, {"member": "α-cristobalite SiO₂(101) with 4.9 single silanols per nm²", "note": "2p3/2 of S in CH3O3S, bonded to 3 O and C; its sort is unchecked against measurements", "r²SCAN": 174.83, "HSE06": 175.04, "PBEsol": 174.46}], "agreement": {"margin": 0.1, "all methods": {"on_each_member's_sign": {"agree": 13, "disagree": 0}, "on_each_pair's_order": {"agree": 73, "disagree": 0, "too_close_to_tell": 5}}, "HSE06 against r²SCAN": {"on_each_member's_sign": {"agree": 13, "disagree": 0}, "on_each_pair's_order": {"agree": 73, "disagree": 0, "too_close_to_tell": 5}, "mean_difference": 0.206, "mean_absolute_difference_as_percent_of_the_mean_size": 0.1, "mean_absolute_difference_in_changes_between_members_as_percent_of_their_mean_size": 2.9}, "PBEsol against r²SCAN": {"on_each_member's_sign": {"agree": 13, "disagree": 0}, "on_each_pair's_order": {"agree": 73, "disagree": 0, "too_close_to_tell": 5}, "mean_difference": -0.389, "mean_absolute_difference_as_percent_of_the_mean_size": 0.2, "mean_absolute_difference_in_changes_between_members_as_percent_of_their_mean_size": 3.4}}}, {"quantity": "C 1s binding energy from the clean face's vacuum level, in eV", "methods_and_checks": ["Plane-wave PAW DFT in VASP 6.6.1, as the difference of total energies with and without a core hole, corrected on a surface for the hole's periodic images. Each functional takes the same structure, which r²SCAN+rVV10 in our DFT code relaxed, mostly from a learned potential's proposal. Each element's binding energies are tied to one measured line, so the functionals' agreement on their size shows little, and it's their changes between members that test them. The runs have a frozen core, and on our test molecules r²SCAN's 2p shifts of Al, Si, P and S were on average 6 to 7% larger than all-electron PySCF's, by up to 0.6 eV, and some metals' were off by as large a share or more. A small shift whose initial- and final-state parts nearly cancel can be off by a larger one. A member with unlike atoms of an element gives the sort that its note names. Unless the quantity names an element, that atom can be of another element from one member to the next, as the one that binds comes first. Outside metals each face has its own zero, its vacuum level, so a change of binding energy between faces includes that of their potentials, and spectra wouldn't show it as it stands. Members can differ in their site and coverage, and their own records have the known errors."], "members": [{"member": "amorphous SiO₂ with 4.1 OH per nm²", "note": "1s of C in CH3O3S, bonded to 3 H and S; its sort is unchecked against measurements", "r²SCAN": 292.09, "HSE06": 292.17, "PBEsol": 292.01}, {"member": "hydroxylated MgO(111), with 13.1 bridging OH per nm²", "note": "1s of C in CH3O3S, bonded to 3 H and S; its sort is unchecked against measurements", "r²SCAN": 289.08, "HSE06": 289.12, "PBEsol": 289.03}, {"member": "hydroxylated anatase TiO₂(001), with 4.7 terminal OH per nm²", "note": "1s of C in CH3O3S, bonded to 3 H and S; its sort is unchecked against measurements", "r²SCAN": 291.16, "HSE06": 291.28, "PBEsol": 291.06}, {"member": "hydroxylated bixbyite In₂O₃(111), with 3.4 bridging OH per nm²", "note": "1s of C in CH3O3S, bonded to 3 H and S; its sort is unchecked against measurements", "r²SCAN": 290.85, "HSE06": 290.92, "PBEsol": 290.76}, {"member": "hydroxylated bixbyite Y₂O₃(111), with 3.1 bridging OH per nm²", "note": "1s of C in CH3O3S, bonded to 3 H and S; its sort is unchecked against measurements", "r²SCAN": 290.79, "HSE06": 290.87, "PBEsol": 290.73}, {"member": "hydroxylated hexagonal La₂O₃(0001), with 10.0 OH per nm²", "note": "1s of C in CH3O3S, bonded to 3 H and S; its own record has a doubt; its sort is unchecked against measurements. Its energy was slow to settle, as La₂O₃'s is without a hole too.", "r²SCAN": 290.23, "HSE06": 290.32, "PBEsol": 290.14}, {"member": "hydroxylated monoclinic HfO₂(-111), with 2.3 terminal OH and 2.3 bridging OH per nm²", "note": "1s of C in CH3O3S, bonded to 3 H and S; its sort is unchecked against measurements", "r²SCAN": 291.29, "HSE06": 291.37, "PBEsol": 291.21}, {"member": "hydroxylated monoclinic ZrO₂(-111), with 4.5 bridging OH per nm²", "note": "1s of C in CH3O3S, bonded to 3 H and S; its sort is unchecked against measurements", "r²SCAN": 291.09, "HSE06": 291.17, "PBEsol": 291.03}, {"member": "hydroxylated rutile SnO₂(110), with 4.7 terminal OH and 4.7 bridging OH per nm²", "note": "1s of C in CH3O3S, bonded to 3 H and S; its sort is unchecked against measurements", "r²SCAN": 290.68, "HSE06": 290.77, "PBEsol": 290.55}, {"member": "hydroxylated wurtzite ZnO(0001), with 5.6 bridging OH per nm²", "note": "1s of C in CH3O3S, bonded to 3 H and S; its own record has a doubt; its sort is unchecked against measurements", "r²SCAN": 290.05, "HSE06": 290.14, "PBEsol": 289.97}, {"member": "hydroxylated α-Al₂O₃(0001), with 15.3 bridging OH per nm²", "note": "1s of C in CH3O3S, bonded to 3 H and S; its sort is unchecked against measurements", "r²SCAN": 289.81, "HSE06": 289.85, "PBEsol": 289.76}, {"member": "hydroxylated β-Ga₂O₃(010), with 5.8 terminal OH and 5.8 bridging OH per nm²", "note": "1s of C in CH3O3S, bonded to 3 H and S; its sort is unchecked against measurements", "r²SCAN": 290.69, "HSE06": 290.78, "PBEsol": 290.6}, {"member": "α-cristobalite SiO₂(101) with 4.9 single silanols per nm²", "note": "1s of C in CH3O3S, bonded to 3 H and S; its sort is unchecked against measurements", "r²SCAN": 291.78, "HSE06": 291.85, "PBEsol": 291.72}], "agreement": {"margin": 0.1, "all methods": {"on_each_member's_sign": {"agree": 13, "disagree": 0}, "on_each_pair's_order": {"agree": 72, "disagree": 0, "too_close_to_tell": 6}}, "HSE06 against r²SCAN": {"on_each_member's_sign": {"agree": 13, "disagree": 0}, "on_each_pair's_order": {"agree": 72, "disagree": 0, "too_close_to_tell": 6}, "mean_difference": 0.0785, "mean_absolute_difference_as_percent_of_the_mean_size": 0.0, "mean_absolute_difference_in_changes_between_members_as_percent_of_their_mean_size": 2.4}, "PBEsol against r²SCAN": {"on_each_member's_sign": {"agree": 13, "disagree": 0}, "on_each_pair's_order": {"agree": 74, "disagree": 0, "too_close_to_tell": 4}, "mean_difference": -0.0785, "mean_absolute_difference_as_percent_of_the_mean_size": 0.0, "mean_absolute_difference_in_changes_between_members_as_percent_of_their_mean_size": 2.7}}}, {"quantity": "shift from the substrate's own line, of a surface atom that the species has changed, in eV", "methods_and_checks": ["Plane-wave PAW DFT in VASP 6.6.1, as the difference of total energies with and without a core hole, corrected on a surface for the hole's periodic images. Each functional takes the same structure, which r²SCAN+rVV10 in our DFT code relaxed, mostly from a learned potential's proposal. Each element's binding energies are tied to one measured line, so the functionals' agreement on their size shows little, and it's their changes between members that test them. The runs have a frozen core, and on our test molecules r²SCAN's 2p shifts of Al, Si, P and S were on average 6 to 7% larger than all-electron PySCF's, by up to 0.6 eV, and some metals' were off by as large a share or more. A small shift whose initial- and final-state parts nearly cancel can be off by a larger one. A member with unlike atoms of an element gives the sort that its note names. Unless the quantity names an element, that atom can be of another element from one member to the next, as the one that binds comes first. Outside metals each face has its own zero, its vacuum level, so a change of binding energy between faces includes that of their potentials, and spectra wouldn't show it as it stands. Members can differ in their site and coverage, and their own records have the known errors."], "members": [{"member": "amorphous SiO₂ with 4.1 OH per nm²", "note": "2p3/2 of surface Si bonded to 3 O, and to O of the species; its sort is unchecked against measurements", "r²SCAN": 0.5, "HSE06": 0.51, "PBEsol": 0.48}, {"member": "hydroxylated MgO(111), with 13.1 bridging OH per nm²", "note": "2p3/2 of surface Mg bonded to 5 O, and to O of the species; its sort is unchecked against measurements", "r²SCAN": 0.28, "HSE06": 0.3, "PBEsol": 0.28}, {"member": "hydroxylated anatase TiO₂(001), with 4.7 terminal OH per nm²", "note": "2p3/2 of surface Ti bonded to 5 O, and to O of the species; the mean of 1 at -0.32 and 1 at 0.14 in r²SCAN; its sort is unchecked against measurements", "r²SCAN": -0.09, "HSE06": -0.14, "PBEsol": -0.09}, {"member": "hydroxylated bixbyite In₂O₃(111), with 3.4 bridging OH per nm²", "note": "3d5/2 of surface In bonded to 5 O, and to O of the species; its sort is unchecked against measurements", "r²SCAN": 0.38, "HSE06": 0.38, "PBEsol": 0.36}, {"member": "hydroxylated bixbyite Y₂O₃(111), with 3.1 bridging OH per nm²", "note": "3d5/2 of surface Y bonded to 5 O, and to O of the species; its sort is unchecked against measurements", "r²SCAN": 0.22, "HSE06": 0.23, "PBEsol": 0.2}, {"member": "hydroxylated monoclinic HfO₂(-111), with 2.3 terminal OH and 2.3 bridging OH per nm²", "note": "4f7/2 of surface Hf bonded to 6 O, and to O of the species; its sort is unchecked against measurements", "r²SCAN": 0.14, "HSE06": 0.15, "PBEsol": 0.14}, {"member": "hydroxylated monoclinic ZrO₂(-111), with 4.5 bridging OH per nm²", "note": "3d5/2 of surface Zr bonded to 6 O, and to O of the species; the mean of 1 at -0.26 and 1 at 0.23 in r²SCAN; its sort is unchecked against measurements", "r²SCAN": -0.02, "HSE06": -0.01, "PBEsol": -0.01}, {"member": "hydroxylated rutile SnO₂(110), with 4.7 terminal OH and 4.7 bridging OH per nm²", "note": "3d5/2 of surface Sn bonded to 5 O, and to O of the species; its sort is unchecked against measurements", "r²SCAN": 0.35, "HSE06": 0.35, "PBEsol": 0.33}, {"member": "hydroxylated wurtzite ZnO(0001), with 5.6 bridging OH per nm²", "note": "2p3/2 of surface Zn bonded to 3 O, and to O of the species; its own record has a doubt; its sort is unchecked against measurements. Its polar slab has a field that, by a PBEsol test of one ending, lowers the top's lines against the substrate's own by roughly 0.2 eV, which can be most of a shift.", "r²SCAN": 0.67, "HSE06": 0.74, "PBEsol": 0.6}, {"member": "hydroxylated α-Al₂O₃(0001), with 15.3 bridging OH per nm²", "note": "2p3/2 of surface Al bonded to 5 O, and to O of the species; its sort is unchecked against measurements", "r²SCAN": 0.31, "HSE06": 0.31, "PBEsol": 0.3}, {"member": "hydroxylated β-Ga₂O₃(010), with 5.8 terminal OH and 5.8 bridging OH per nm²", "note": "2p3/2 of surface Ga bonded to 4 O, and to O of the species; its sort is unchecked against measurements", "r²SCAN": 0.51, "HSE06": 0.52, "PBEsol": 0.5}, {"member": "α-cristobalite SiO₂(101) with 4.9 single silanols per nm²", "note": "2p3/2 of surface Si bonded to 3 O, and to O of the species; its sort is unchecked against measurements", "r²SCAN": 0.44, "HSE06": 0.45, "PBEsol": 0.43}], "agreement": {"margin": 0.1, "all methods": {"on_each_member's_sign": {"agree": 10, "disagree": 0, "too_close_to_tell": 2}, "on_each_pair's_order": {"agree": 50, "disagree": 0, "too_close_to_tell": 16}}, "HSE06 against r²SCAN": {"on_each_member's_sign": {"agree": 10, "disagree": 0, "too_close_to_tell": 2}, "on_each_pair's_order": {"agree": 51, "disagree": 0, "too_close_to_tell": 15}, "mean_difference": 0.00833, "mean_absolute_difference_as_percent_of_the_mean_size": 5.1, "mean_absolute_difference_in_changes_between_members_as_percent_of_their_mean_size": 9.5}, "PBEsol against r²SCAN": {"on_each_member's_sign": {"agree": 10, "disagree": 0, "too_close_to_tell": 2}, "on_each_pair's_order": {"agree": 50, "disagree": 0, "too_close_to_tell": 16}, "mean_difference": -0.0142, "mean_absolute_difference_as_percent_of_the_mean_size": 4.9, "mean_absolute_difference_in_changes_between_members_as_percent_of_their_mean_size": 7.8}}}]}